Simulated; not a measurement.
{"material": "amorphous SiO₂/largely crystalline HfO₂ with an oxide layer of Be, at 10.9×10¹⁴ cations/cm²", "family": "thinner and thicker dipole layers between amorphous silica and largely crystalline hafnia", "design": {"dopant": "Be", "codopant": null, "share": 50, "cations": 12}, "added_cations_1e14_per_cm2": {"Be": 10.88}, "method": "Learned potentials made this structure. NEP89 quenched the two films, and PET-MAD relaxed them, and then, with every mass set to 25 u, melted the middle of the stack at 5000 K, held it at 3200 K for 4.5 ps, cooled it to 1400 K in 9 ps and then to 100 K, and relaxed it. r²SCAN at 500 eV (PAW, Γ point, dipole correction) then relaxed it for up to 12 steps, towards 0.12 eV/Å. Atoms tagged 0 stayed where the potentials put them, and those tagged 2 moved as one body. The undoped stacks' and crystalline oxides' values were calculated beforehand in the DFT code, with the same PAW files. A threshold shift is the vacuum step of a blank, which is the same stack with a layer of HfO₂, less this stack's. The blank's layer has as many cations as this one. What HSE06 adds to the blank is taken from a blank with eight. No cell was tested for whether bonds still join the silica to the hafnia.", "check_against_measurements": "At this dose the method failed its check. With La, Al and Y, mean shifts from the blank were 0.37 V off, where predicting no shift gives 0.29, though the three came out in the measured order. From the stack with no layer, which wasn't the check's zero, they were 0.20 V off. The measured values were interpolated or scaled from other doses, and the other elements and quantities are unchecked at this one. No measured shift was compared for Be.", "limits": "There is no silicon channel, gate metal or fixed charge, and the layer was put at the interface by hand. The potentials have no explicit long-range electrostatics. PET-MAD's energies favour large dipoles more than r²SCAN's do, so it probably exaggerates differences between layers. The slab's free faces can set its gap. The melt's height is fixed by an assumed volume for each oxide, which the added thickness mostly repeats.", "note": "This is one small glass. Its step scatters from glass to glass by 0.6 to 1.2 V, depending on the layer, so only the mean of many is a prediction. A state's shares are as the DFT code divides it among the atoms, and another division would give other shares.", "zero_of_the_shifts": "The blank only adds HfO₂ to HfO₂, which should shift nothing, yet its vacuum step lies 0.41 ± 0.05 V from that of the stack with no layer, for an unknown cause. So the zero of these shifts is unsure by about that much, and those from the blank were mostly more negative than the measured ones. This layer's mean shift is negative from the blank and positive from the stack with no layer, so the calculation doesn't show which way it moves a threshold.", "threshold_shift_of_all_cells_V": {"mean": -0.054, "standard_error": 0.084, "cells": 128, "mean_from_the_stack_with_no_layer": 0.356}, "r2SCAN": {"vacuum_step_hafnia_less_silica_eV": -2.011, "slab_gap_eV": 4.042, "highest_filled_state_shares": {"O": 0.93, "Si": 0.01, "Hf": 0.04, "Be": 0.01}, "lowest_empty_state_shares": {"O": 0.39, "Si": 0.0, "Hf": 0.6, "Be": 0.01}, "threshold_shift_V": 0.179, "largest_force_left_eV_per_angstrom": 0.058, "dopants": {"Be": {"effective_coordination_number": 3.26, "oxygen_bond_angstrom": 1.582, "share_of_its_oxygens_on_Si": 0.48, "share_of_its_oxygens_on_Hf": 0.68}}, "Si_O_Si_bridges": 38, "oxygens_on_one_Si": 20, "O_O_bonds": 0}, "structure_from_the_learned_potentials": {"cell_angstrom": [10.5, 10.5, 28.0], "elements": "O Si O Si O O O Si Si Si Si O O O O O O O Si O O O O O O O O Si Si O O O Si Si Si Si O O O O O Si O Si Si O O Si O O O Si Si Si O O Si O O O O O O O O O O Si Si O O Si O O O Hf Hf O O O O Hf Hf O O Hf O O O Hf Hf O Hf O O O O O O Hf Hf Hf O Hf Hf O O O O O O O O O Hf Hf Hf O O O O Hf Hf O O O Hf O O Hf O Hf Hf O Hf O O O O Hf O O O O Be Be Be O Be O O O O Be O Be Be Be O O O Be Be Be Be O O O", "tags": "000111001000100001110011001000101100001100001110000111111100111110111110122111221122221221111121112222111211111111122221222222111121212122122222111111111111111111111111", "positions_angstrom": [[5.39, 8.342, 5.78], [2.246, 3.444, 5.864], [2.34, 6.485, 7.848], [3.55, 8.924, 10.84], [7.913, 2.886, 10.578], [0.022, 2.279, 15.1], [1.194, 2.421, 5.147], [0.856, 8.887, 6.363], [7.693, 4.423, 10.065], [4.861, 2.137, 6.479], [2.404, 6.354, 6.219], [0.125, 1.775, 7.472], [9.647, 9.588, 10.263], [1.341, 10.381, 5.925], [5.27, 7.155, 8.096], [6.27, 3.005, 6.491], [5.158, 4.375, 8.339], [2.101, 3.876, 13.833], [1.963, 1.2, 11.037], [3.879, 4.874, 12.19], [3.773, 2.955, 5.572], [7.704, 4.504, 8.375], [6.432, 9.069, 12.481], [7.97, 2.005, 15.701], [3.962, 6.274, 5.85], [1.108, 8.76, 7.96], [2.515, 7.999, 10.047], [6.443, 4.4, 7.344], [5.823, 9.786, 6.394], [7.312, 9.922, 5.805], [7.33, 0.372, 10.219], [1.628, 7.661, 5.624], [3.243, 5.07, 13.727], [6.818, 1.736, 10.944], [0.986, 2.712, 8.452], [5.941, 8.342, 8.952], [6.418, 5.698, 6.352], [5.719, 9.681, 8.023], [2.639, 2.368, 11.919], [3.014, 10.437, 10.932], [4.353, 1.982, 8.03], [0.433, 1.247, 5.968], [5.031, 0.62, 5.92], [8.786, 10.09, 6.358], [10.202, 9.903, 11.747], [5.008, 8.616, 10.241], [3.783, 8.394, 12.428], [1.553, 7.498, 8.862], [9.752, 8.802, 6.095], [9.444, 0.815, 5.506], [1.853, 4.984, 5.529], [5.877, 9.513, 15.34], [0.172, 5.07, 10.214], [5.369, 8.035, 13.02], [0.786, 8.776, 12.151], [5.766, 6.472, 12.918], [1.41, 1.751, 15.637], [3.247, 3.774, 9.862], [0.121, 3.906, 9.099], [8.699, 10.322, 7.973], [7.504, 8.359, 9.343], [9.086, 5.147, 10.793], [6.426, 5.064, 10.786], [0.447, 6.539, 9.588], [1.574, 1.698, 9.562], [2.088, 3.343, 7.463], [8.945, 9.927, 12.786], [8.285, 9.814, 9.442], [4.517, 3.125, 9.192], [0.563, 0.777, 11.754], [2.23, 2.722, 16.653], [5.295, 6.881, 6.494], [4.469, 2.752, 13.86], [7.728, 0.559, 22.849], [7.4, 9.309, 21.036], [4.253, 5.968, 18.702], [6.124, 2.175, 14.51], [0.772, 7.378, 19.303], [10.169, 0.564, 22.798], [4.871, 9.316, 20.84], [2.448, 6.105, 17.653], [8.841, 8.305, 14.219], [1.037, 4.059, 21.325], [2.477, 4.058, 22.851], [4.918, 7.564, 22.798], [8.874, 5.809, 22.425], [8.863, 6.898, 18.637], [7.728, 4.059, 22.853], [2.15, 2.309, 21.037], [7.258, 5.762, 18.246], [7.642, 1.242, 17.536], [0.559, 3.903, 19.214], [6.258, 5.724, 15.177], [6.127, 0.661, 19.146], [2.478, 0.558, 22.851], [9.119, 6.951, 12.907], [3.465, 7.976, 18.703], [4.938, 0.285, 14.859], [7.4, 2.31, 21.038], [3.622, 5.808, 22.426], [3.623, 9.308, 22.425], [6.287, 4.061, 21.326], [5.861, 9.442, 16.941], [10.214, 9.225, 18.663], [1.543, 4.346, 17.535], [2.15, 9.309, 21.036], [4.299, 5.269, 14.897], [7.735, 4.872, 16.563], [6.223, 4.279, 19.19], [0.223, 8.625, 14.922], [8.734, 10.075, 17.76], [3.566, 3.998, 18.643], [3.54, 0.536, 18.394], [7.61, 7.199, 15.251], [4.668, 2.283, 18.585], [1.037, 0.559, 21.325], [8.874, 2.31, 22.426], [10.169, 4.064, 22.795], [10.123, 2.316, 20.841], [1.139, 8.641, 17.364], [7.728, 7.559, 22.85], [1.038, 7.559, 21.323], [8.873, 9.309, 22.425], [2.478, 7.558, 22.849], [10.122, 9.318, 20.839], [10.121, 5.818, 20.839], [4.94, 9.317, 18.706], [0.881, 0.33, 19.161], [5.204, 8.18, 14.661], [9.098, 3.721, 15.31], [2.15, 5.808, 21.036], [1.812, 8.194, 13.694], [6.287, 7.559, 21.325], [1.292, 0.416, 16.587], [6.287, 0.559, 21.324], [8.81, 2.457, 18.422], [7.4, 5.808, 21.039], [10.169, 7.564, 22.796], [6.011, 7.468, 19.197], [3.623, 2.308, 22.427], [4.872, 2.315, 20.842], [4.918, 4.063, 22.798], [4.919, 0.561, 22.797], [4.871, 5.818, 20.841], [2.846, 3.904, 11.301], [7.326, 10.266, 12.97], [2.975, 2.484, 13.501], [1.13, 4.632, 11.468], [5.381, 5.368, 11.859], [7.321, 9.919, 14.683], [5.431, 2.32, 10.337], [2.673, 9.3, 15.108], [5.518, 6.048, 17.15], [10.044, 6.416, 19.389], [2.2, 6.33, 13.709], [0.792, 4.28, 13.011], [1.979, 7.558, 18.14], [9.94, 2.785, 19.33], [2.429, 1.278, 14.429], [6.804, 1.341, 12.585], [5.72, 2.162, 16.931], [3.398, 0.131, 14.824], [9.183, 5.528, 12.508], [1.283, 9.394, 16.018], [1.98, 0.444, 18.055], [7.013, 4.033, 14.292], [9.804, 4.44, 13.446], [10.466, 4.633, 16.457]]}, "structure_after_r2SCAN": {"cell_angstrom": [10.5, 10.5, 28.0], "elements": "O Si O Si O O O Si Si Si Si O O O O O O O Si O O O O O O O O Si Si O O O Si Si Si Si O O O O O Si O Si Si O O Si O O O Si Si Si O O Si O O O O O O O O O O Si Si O O Si O O O Hf Hf O O O O Hf Hf O O Hf O O O Hf Hf O Hf O O O O O O Hf Hf Hf O Hf Hf O O O O O O O O O Hf Hf Hf O O O O Hf Hf O O O Hf O O Hf O Hf Hf O Hf O O O O Hf O O O O Be Be Be O Be O O O O Be O Be Be Be O O O Be Be Be Be O O O", "tags": "000111001000100001110011001000101100001100001110000111111100111110111110122111221122221221111121112222111211111111122221222222111121212122122222111111111111111111111111", "positions_angstrom": [[5.39, 8.342, 5.78], [2.246, 3.444, 5.864], [2.34, 6.485, 7.848], [3.536, 8.954, 10.813], [7.9, 2.921, 10.569], [-0.024, 2.419, 14.941], [1.194, 2.421, 5.147], [0.856, 8.887, 6.363], [7.68, 4.452, 10.051], [4.861, 2.137, 6.479], [2.404, 6.354, 6.219], [0.125, 1.775, 7.472], [9.637, 9.648, 10.243], [1.341, 10.381, 5.925], [5.27, 7.155, 8.096], [6.27, 3.005, 6.491], [5.158, 4.375, 8.339], [2.063, 3.941, 13.761], [1.968, 1.235, 11.01], [3.845, 4.954, 12.112], [3.773, 2.955, 5.572], [7.704, 4.504, 8.375], [6.435, 9.126, 12.437], [7.917, 2.105, 15.568], [3.962, 6.274, 5.85], [1.108, 8.76, 7.96], [2.504, 8.009, 10.048], [6.443, 4.4, 7.344], [5.823, 9.786, 6.394], [7.312, 9.922, 5.805], [7.302, 0.411, 10.177], [1.628, 7.661, 5.624], [3.212, 5.127, 13.646], [6.797, 1.772, 10.908], [0.986, 2.712, 8.452], [5.941, 8.342, 8.952], [6.418, 5.698, 6.352], [5.719, 9.681, 8.023], [2.64, 2.43, 11.848], [3.015, 10.47, 10.915], [4.353, 1.982, 8.03], [0.433, 1.247, 5.968], [5.031, 0.62, 5.92], [8.786, 10.09, 6.358], [10.191, 9.982, 11.714], [4.995, 8.629, 10.23], [3.762, 8.44, 12.396], [1.553, 7.498, 8.862], [9.752, 8.802, 6.095], [9.444, 0.815, 5.506], [1.853, 4.984, 5.529], [5.828, 9.619, 15.221], [0.154, 5.094, 10.178], [5.349, 8.104, 12.95], [0.77, 8.843, 12.099], [5.739, 6.541, 12.85], [1.351, 1.865, 15.483], [3.214, 3.811, 9.804], [0.121, 3.906, 9.099], [8.699, 10.322, 7.973], [7.498, 8.372, 9.358], [9.069, 5.192, 10.746], [6.42, 5.108, 10.763], [0.421, 6.561, 9.559], [1.591, 1.683, 9.525], [2.088, 3.343, 7.463], [8.931, 10.038, 12.741], [8.265, 9.836, 9.435], [4.492, 3.139, 9.174], [0.564, 0.847, 11.736], [2.184, 2.813, 16.52], [5.295, 6.881, 6.494], [4.424, 2.876, 13.772], [7.62, 0.7, 22.656], [7.291, 9.45, 20.843], [4.19, 6.084, 18.515], [6.07, 2.285, 14.418], [0.713, 7.482, 19.118], [10.06, 0.705, 22.606], [4.763, 9.457, 20.647], [2.391, 6.238, 17.452], [8.79, 8.399, 14.138], [0.929, 4.2, 21.132], [2.369, 4.199, 22.658], [4.81, 7.705, 22.605], [8.765, 5.951, 22.232], [8.8, 7.131, 18.486], [7.619, 4.2, 22.661], [2.042, 2.45, 20.844], [7.195, 5.947, 18.093], [7.556, 1.348, 17.383], [0.48, 4.035, 19.017], [6.216, 5.838, 15.051], [6.011, 0.813, 18.964], [2.37, 0.7, 22.658], [9.051, 7.066, 12.806], [3.39, 8.082, 18.561], [4.882, 0.364, 14.711], [7.292, 2.452, 20.845], [3.514, 5.95, 22.233], [3.515, 9.449, 22.232], [6.179, 4.202, 21.133], [5.813, 9.593, 16.82], [10.111, 9.325, 18.489], [1.497, 4.471, 17.352], [2.042, 9.45, 20.844], [4.256, 5.353, 14.819], [7.692, 4.991, 16.454], [6.138, 4.47, 19.01], [0.176, 8.684, 14.844], [8.647, 10.193, 17.594], [3.495, 4.125, 18.465], [3.422, 0.627, 18.203], [7.567, 7.317, 15.191], [4.53, 2.38, 18.366], [0.928, 0.701, 21.133], [8.765, 2.451, 22.234], [10.06, 4.206, 22.602], [10.014, 2.458, 20.648], [1.122, 8.812, 17.248], [7.62, 7.7, 22.658], [0.929, 7.701, 21.13], [8.765, 9.45, 22.232], [2.369, 7.699, 22.656], [10.013, 9.46, 20.646], [10.013, 5.959, 20.647], [4.827, 9.446, 18.536], [0.761, 0.477, 18.983], [5.173, 8.256, 14.587], [9.038, 3.836, 15.186], [2.042, 5.949, 20.844], [1.766, 8.233, 13.638], [6.179, 7.701, 21.132], [1.18, 0.532, 16.411], [6.178, 0.7, 21.132], [8.738, 2.568, 18.243], [7.292, 5.95, 20.846], [10.06, 7.706, 22.603], [5.94, 7.622, 19.02], [3.514, 2.45, 22.234], [4.764, 2.456, 20.65], [4.809, 4.205, 22.605], [4.81, 0.702, 22.604], [4.763, 5.959, 20.648], [2.813, 3.97, 11.233], [7.308, 10.35, 12.922], [2.951, 2.572, 13.41], [1.118, 4.679, 11.425], [5.353, 5.425, 11.802], [7.284, 10.025, 14.609], [5.404, 2.362, 10.332], [2.622, 9.399, 14.993], [5.472, 6.206, 16.989], [9.97, 6.56, 19.202], [2.149, 6.372, 13.623], [0.754, 4.375, 12.957], [1.925, 7.678, 17.982], [9.881, 2.901, 19.134], [2.388, 1.368, 14.306], [6.772, 1.387, 12.534], [5.623, 2.28, 16.741], [3.347, 0.217, 14.687], [9.131, 5.64, 12.416], [1.222, 9.511, 15.874], [1.856, 0.519, 17.875], [6.976, 4.139, 14.173], [9.764, 4.574, 13.358], [10.426, 4.779, 16.288]]}, "run_times": ["melt and quench of 2 cells with the learned potential PET-MAD, 64 runs (168 atoms): 2,757 to 4,748 s each on 4 vCPUs (AMD EPYC, Intel Xeon).", "r²SCAN relaxation, 128 runs (168 atoms): 110 to 756 s each on 16 vCPUs (AMD EPYC, Intel Xeon).", "HSE06 single point, 4 runs (168 atoms): 396 to 638 s each on 16 vCPUs (AMD EPYC, Intel Xeon)."]}